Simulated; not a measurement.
{"formula": "KLiUTe3", "space_group": "Cmcm", "property": "effective masses", "method": {"name": "r²SCAN+rVV10 without spin–orbit coupling or phonons, as the bare bands' conductivity masses, averaged over each edge's carriers at 300 K", "program": "The DFT code and BoltzTraP2 26.3.1"}, "notes": ["A carrier's mass is the harmonic mean over directions.", "The distance to the next band is the least at one k-point, among the states within 0.1 eV of the edge.", "The masses are averaged over magnetic domains.", "The moments are held in their order, which a real crystal may have lost at 300 K. Another order, even of nearly the same energy, can halve or double a heavy mass.", "In reality an actinide's 5f bands are much changed by spin–orbit coupling and by correlation, which are left out, so the figures for any edge that is made of them are only a rough guide.", "The remaining notes are on the crystal's structure and ground state.", "A partly filled 5f shell has several states in r²SCAN, and a calculation can end in one that is up to 0.1 eV per atom above the lowest, with another gap and another ranking of the magnetic orders.", "The ground state's moments on uranium are the spins alone, without the orbital moments that spin–orbit coupling brings. The real moments on uranium, and their order, may be quite different, or they may vanish.", "With moments on an open 5f shell, the gap in r²SCAN+rVV10 was typically one to two thirds of HSE06's in our tests, both without spin–orbit coupling, which may narrow them.", "With spin–orbit coupling a gap in r²SCAN+rVV10 is usually too narrow, so it needn't be nearer the real one than the gap without.", "r²SCAN+rVV10 can choose the wrong magnetic order, or give one to a crystal that really has none."], "caution": "Some of these results are doubtful; see the notes after them.", "structure": {"cell": {"a": 4.51, "b": 14.922, "c": 11.671}, "sites": [["K", "4c", 0, 0.2528, 0.25], ["Li", "4c", 0, 0.5351, 0.25], ["U", "4a", 0, 0, 0], ["Te", "4c", 0, 0.9336, 0.25], ["Te", "8f", 0, 0.3666, 0.5531]], "relaxed_in": "r²SCAN+rVV10", "starting_structure": "a calculated one from the Open Quantum Materials Database"}, "values": {"electron_mass_mₑ": 6.1, "electron_masses_by_direction_mₑ": {"along c": 3.6, "along a": 7.7, "along b": 11}, "electron_density_of_states_mass_mₑ": 6.1, "effective_density_of_conduction_states_at_300_K_per_cm3": 3.8e+20, "distance_to_the_next_conduction_band_of_its_spin_eV": 0.0, "hole_mass_mₑ": 1.6, "hole_masses_by_direction_mₑ": {"along a": 1.1, "along c": 1.5, "along b": 3.0}, "hole_density_of_states_mass_mₑ": 1.5, "effective_density_of_valence_states_at_300_K_per_cm3": 4.5e+19, "distance_to_the_next_valence_band_of_its_spin_eV": 0.04}, "ground_state": {"method": "r²SCAN+rVV10", "program": "dft", "energy_above_hull_meV_per_atom": 11, "magnetic_order": "antiferromagnetic"}, "notes_on_the_results": {"notes": ["The gap of these bands, 0.61 eV, is well under HSE06's, 1.73, so their edges may be other states than the real ones, or have other shapes.", "The magnetic cell is twice as large as the crystal's primitive cell. That folds the bands, so the next band can be the same one, brought from another wavevector.", "The remaining notes are on the crystal's structure and ground state.", "The ground state's band edges weren't searched for again with spin–orbit coupling, so its gap with that may be too wide."], "on_the_method": {"known_error": "We have no test on magnets or on bands as narrow as its electrons', whose masses depend strongly on the functional, and whose real carriers often hop as small polarons."}}, "run_times": {"this_property": ["r²SCAN+rVV10 single point with band energies, 6 runs (24 atoms, 144 k-points, spin-polarised): from 1.8 min (bands at 26 k-points) to 11 min (bands at 320 k-points) on 16 vCPUs, summing to 35 min.", "BoltzTraP2, band interpolation and Boltzmann transport (24 atoms, 16 bands, 585 irreducible k-points): 22 s on 4 vCPUs (AMD EPYC).", "Together these used 9.4 vCPU-hours."]}}